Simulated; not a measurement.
{"formula": "Cs4IrO5", "space_group": "I4", "property": "relaxed structure and formation energy", "method": {"name": "r²SCAN", "program": "dft", "known_error": "On oxides and halides in our tests, it missed measured formation enthalpies by 0.07 eV per atom and volumes by 1% on average. Its competing phases and elements may have used any of our builds. Put on one zero, their energies agreed within 0.13 meV per atom in nine of ten, but about one magnetic run in fifty ended in another state."}, "notes": ["A learned potential took the relaxation's first steps, and DFT finished it. No distortion of lower symmetry was looked for, except any that an order of spins or orbitals brings, so the crystal may be unstable against one.", "The values with spin–orbit coupling rest on a further run, with no atom moved and the spins started along c. All the others leave it out.", "The hull is built from a list of measured and predicted phases of these elements, in the same method. Most of those were relaxed by a learned potential and then loosely by DFT, which in a few left the potential's cell as it was.", "In our tests the cohesive energies of 22 transition metals missed by 0.4 eV per atom on average, and a compound carries its elements' errors in proportion.", "A label such as O1 counts that element's sites, in the structure's order.", "The formation energy is relative to bcc Cs, fcc Ir and O₂ molecules.", "Our list of phases has no other structure of this formula, so none was compared.", "Its gap is called direct or indirect in the zone of the magnetic cell, which is twice as large as the crystal's primitive cell and folds its bands.", "With spin–orbit coupling a gap in r²SCAN is usually too narrow, so it needn't be nearer the real one than the gap without.", "The magnetic orders were compared without spin–orbit coupling, which is strong on Ir, and can change which is lowest.", "r²SCAN can choose the wrong magnetic order, or give one to a crystal that really has none."], "caution": "Some of these results are doubtful; see the notes after them.", "values": {"formation_energy_eV_per_atom": -1.287, "energy_above_hull_meV_per_atom": 35, "cohesive_energy_eV_per_atom": 3.69, "band_gap_eV": 1.2, "gap_is_direct": false, "least_direct_gap_eV": 1.24, "density_g_per_cm3": 5.76, "volume_Å3_per_atom": 23.17, "magnetic_order": "antiferromagnetic", "kind_of_order_is_decided_in_this_method": true, "net_moment_μB_per_formula_unit": 0.0, "formation_energy_with_spin_orbit_eV_per_atom": -1.296, "band_gap_with_spin_orbit_eV": 0.88, "dimensions_of_bonding": 3, "is_polar": true, "nearest_neighbours_Å": {"Ir–O": 1.85, "Cs–O": 2.9}, "neighbours": {"Cs": "6 O (5 at 2.90 to 3.11 and 1 at 3.75 Å) [5 more O at 4.46 to 4.52 Å]", "Ir": "5 O (1 at 1.85 and 4 at 1.92 Å) [IrO₅ square pyramid]", "O1": "1 Ir at 1.85 Å and 4 Cs at 2.93 Å", "O2": "1 Ir at 1.92 Å and 5 Cs (4 at 2.90 to 3.11 and 1 at 3.75 Å)"}, "shortest_distances_of_other_pairs_Å": {"Cs–Ir": 3.89, "Cs–Cs": 3.97}, "lowest_mixture_of_other_formulas": [{"formula": "Cs3IrO4", "space_group": "I4/mmm", "share_of_atoms": 0.8, "formation_energy_eV_per_atom": -1.366, "structure_is_from": "Alexandria"}, {"formula": "Cs2O2", "space_group": "Immm", "share_of_atoms": 0.2, "formation_energy_eV_per_atom": -1.144, "structure_is_from": "the Materials Project"}], "energy_above_that_mixture_meV_per_atom": 35}, "structure": {"cell": {"a": 8.867, "c": 5.894}, "sites": [["Cs", "8c", 0.1045, 0.2991, 0], ["Ir", "2a", 0, 0, 0.4554], ["O", "2a", 0, 0, 0.1421], ["O", "8c", 0.069, 0.2028, 0.5048]], "relaxed_in": "r²SCAN", "before_relaxation": {"source": "a calculated one from the Alexandria database", "space_group": "I4", "cell": {"a": 8.987, "c": 6.048}, "sites": [["Cs", "8c", 0.11, 0.2963, 0], ["Ir", "2a", 0, 0, 0.4559], ["O", "2a", 0, 0, 0.1452], ["O", "8c", 0.0671, 0.2037, 0.5054]]}}, "notes_on_the_results": {"notes": ["Without a U, the gap in r²SCAN of a compound with moments on an open d shell can be several times too narrow."]}, "run_times": {"relaxation_and_ground_state": ["The learned potential PET-MAD, first guess at the structure, which DFT may not use (10 atoms): 12 s on 4 vCPUs (Intel Xeon).", "r²SCAN single point, 8 runs: from 11 s (10 atoms, 45 k-points, spin-polarised, light settings) to 50 s (10 atoms, 180 k-points, spin-polarised) on 4 vCPUs (Intel Xeon), summing to 3.6 min.", "r²SCAN single point, 2 runs (20 atoms, spin-polarised): 8 s (32 k-points, light settings) and 23 s (90 k-points) on 16 vCPUs.", "r²SCAN relaxation (10 atoms, 96 k-points, spin-polarised, 7 steps): 27 s on 16 vCPUs (Intel Xeon).", "r²SCAN single point with band energies, 4 runs (20 atoms, spin-polarised): from 9 s (16 k-points, bands at 13 k-points) to 28 s (90 k-points, bands at 13 k-points) on 16 vCPUs, summing to 85 s.", "r²SCAN+SOC single point with band energies, 2 runs (20 atoms, 16 k-points): 35 s (bands at 13 k-points) and 37 s (with a search for the band edges over many further k-points) on 16 vCPUs (Intel Xeon).", "Together these used 73 vCPU-minutes."]}}